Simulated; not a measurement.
{"formula": "ZrTi5Zn6", "space_group": "Immm", "property": "magnetic moments under pressure", "method": {"name": "r²SCAN, from cells of slightly less and more volume with the shape and atoms relaxed, at 0 K", "program": "dft", "known_error": "In our tests of r²SCAN on three strongly magnetic metals, the net moment's fall with pressure was within 12% of the measured one in two of them, but three times too small in YFe₂, and in 29 crystals whose d ln m/d ln V was 1 or more, another meta-GGA found no magnetic order in half, and typically differed by a factor of two in the rest."}, "caution": "The crystal's structure or ground state is in some doubt; see the notes after the results.", "structure": {"cell": {"a": 4.466, "b": 6.358, "c": 13.355}, "sites": [["Zr", "2a", 0, 0, 0], ["Ti", "2d", 0.5, 0, 0.5], ["Ti", "4i", 0, 0, 0.3289], ["Ti", "4j", 0.5, 0, 0.1611], ["Zn", "4h", 0, 0.2268, 0.5], ["Zn", "8l", 0, 0.2616, 0.1708]], "relaxed_in": "r²SCAN", "starting_structure": "a calculated one from the Alexandria database"}, "values": {"log_moment_slope_with_log_volume": 12.2, "hydrostatic_bulk_modulus_GPa": 112}, "ground_state": {"method": "r²SCAN", "program": "dft", "energy_above_hull_meV_per_atom": 38, "magnetic_order": "antiferromagnetic"}, "notes_on_the_results": {"notes": ["With 2% less and more volume (steps of 0.02 in ln V), and the shape and atoms relaxed, in the same magnetic order, the pressure changes by +2.33 and −2.16 GPa, which is a bulk modulus of 112 GPa. Each 1% of volume changes a by 0.35%, b by 0.34% and c by 0.31%.", "The integral of the spin density's size, which is 0.21 μB per atom, changes by −27.95% when squeezed and by +20.99% when stretched, so d ln m/d ln V is 12.24.", "The remaining notes are on the crystal's structure and ground state.", "Only some starts reach its moments, and DFT often gives such a metal moments that the real one lacks, so this one's may not be real."]}, "run_times": {"this_property": ["r²SCAN relaxation in a fixed cell, 7 runs (12 atoms, 480 k-points, spin-polarised): from 38 s (2 steps) to 3.0 min (4 steps) on 16 vCPUs, summing to 9.3 min."]}}